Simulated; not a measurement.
{"material": "Au(001) on Ga₂O₃(0001) (corundum structure)", "family": "metal films on oxides and halides", "design": {"metal": "Au(001)", "substrate": "alpha-Ga2O3(0001)"}, "interface": "Au(001) on Ga₂O₃(0001) (corundum structure)", "metal_structure": "fcc", "model": "A clean film on a clean face, at 0 K. It is strained to a common cell with at least six of its atoms to a layer, and never to a smaller one or a multiple of that, even where the two lattices match, so it usually meets the face at many different sites. The work of adhesion is the work to part them, or twice the metal's surface energy if that is less. The contact angle follows from it by the Young–Dupré equation.", "method": "r²SCAN+rVV10 with PAW at 450 eV, in the DFT code. The learned potential PET-MAD searched for the face's reconstruction and the film's placing, and DFT relaxed the lowest that it found, with the ceramic's lower half held and the film's outer layers rigid. There is no dipole correction. Each material's crystal and surface energy, and an insulator's band edges, were calculated once beforehand, and aren't among this design's timed runs.", "check_against_measurements": {"summary": "The work of adhesion was compared with published wetting, mostly read at second hand (Harding 1970, Ogino 1973, Li 1992, Gladkikh 2015, and others). Nearly all is of liquid drops, whose works were divided by 0.78, the median ratio of the liquids' measured tensions to the calculated surface energies. On 46 pairs, changes were 0.73 J/m² off, against 0.84 for predicting none, but changes of substrate alone were no better than predicting none, and Fe, Co and Ni on silica came out about 1 J/m² too low. So the least change is supported only for a change of metal. A single contact angle, fitted to all pairs, does better, at 0.60. Pairs that reacted in the laboratory were left out, though some are allowed here, such as Ti on MgO. The angle was not scored, and the height and the barrier are unchecked. Three pairs that were found later, on Y₂O₃ and BaTiO₃, were missed by 0.4 to 0.6 J/m², and leave those figures nearly as they are. Only 16 of the listed crystals were compared, so the rest are unchecked, as are films of Sb, Bi and compounds.", "properties": {"work of adhesion": {"bar": "missed, with an error in a change of 0.73 J/m² where at most 0.45 was allowed, and 73% of signs right where 80% were needed", "least_change_taken_as_resolved": "0.8 J/m²"}}, "failed": {"a work of adhesion's change between two substrates": "an error in a change of 0.68 J/m², against a bar of 0.45 and 0.60 for predicting no change"}}, "known_limit": "The work to part is the strained film's, while the metal's surface energy is the unstrained one. The contact angle, the cap on the work of adhesion and any interface energy therefore mix the two, and may be biased where the strain changes the film's area by over 5%, as it does in this cell. The size of that bias wasn't calculated.", "work_of_adhesion_J_per_m2": 1.02, "work_to_part_J_per_m2": 1.02, "work_to_part_before_sides_relax_J_per_m2": 1.3, "work_to_part_by_PET_MAD_J_per_m2": 0.55, "given_back_as_sides_relax_J_per_m2": {"film": 0.04, "ceramic": 0.23}, "contact_angle_degrees": 105, "metal_surface_energy_J_per_m2": 1.39, "ceramic_surface_energy_mean_of_both_faces_J_per_m2": 1.48, "first_layer_above_highest_ceramic_atom_angstrom": 2.13, "first_layer_to_nearest_ceramic_atom": {"Au–Ga": {"least_angstrom": 2.48, "mean_angstrom": 2.89, "film_atoms": 12, "film_atoms_near_the_least": 5, "near_means_within_angstrom": 0.35}, "Au–O": {"least_angstrom": 2.49, "mean_angstrom": 2.82, "film_atoms": 12, "film_atoms_near_the_least": 6, "near_means_within_angstrom": 0.35}}, "in_the_top_angstrom_of_a_cell_of_the_bare_face": "2 Ga and 3 O", "area_angstrom2": 107.2, "film_principal_strains": [0.0507, 0.011], "angle_as_laid_between_film_shortest_in_plane_bond_and_face_shortest_repeat_degrees": 13.9, "k_mesh": [3, 2, 1], "electron_barrier_with_HSE06_edges_eV": 2.27, "ceramic_HSE06_gap_on_its_mesh_eV": 4.76, "barrier_range_over_the_middle_atoms_eV": 0.24, "barrier_definition": "The bulk's HSE06 conduction edge, lined up on the electrostatic potential at the slab's middle atoms, less the slab's r²SCAN+rVV10 Fermi level. The range is the span of those atoms' line-ups. That span is between single sites of a thin, relaxed slab, and isn't the mean's error. In 173 test designs the innermost atoms alone moved the mean by at most about 0.25 eV.", "bulk_HSE06_and_r2SCAN_edges_seconds_on_16_CPUs": 32, "structure_relaxed_by_PET_MAD": {"cell_angstrom": [[0.0, 8.616, 0.0], [-12.436, 4.308, 0.0], [0.0, 0.0, 26.539]], "elements": ["Ga", "Ga", "Ga", "Ga", "Ga", "O", "O", "O", "O", "O", "O", "O", "O", "O", "O", "O", "O", "O", "O", "O", "Ga", "Ga", "Ga", "Ga", "Ga", "Ga", "Ga", "Ga", "Ga", "Ga", "O", "O", "O", "O", "O", "O", "O", "O", "O", "O", "O", "O", "O", "O", "O", "Ga", "Ga", "Ga", "Ga", "Ga", "Ga", "Ga", "Ga", "Ga", "Ga", "O", "O", "O", "O", "O", "O", "O", "O", "O", "O", "O", "O", "O", "O", "O", "Ga", "Ga", "Ga", "Ga", "Ga", "Ga", "Ga", "Ga", "Ga", "Ga", "O", "O", "O", "O", "O", "O", "O", "O", "O", "O", "O", "O", "O", "O", "O", "Ga", "Ga", "Ga", "Ga", "Ga", "Au", "Au", "Au", "Au", "Au", "Au", "Au", "Au", "Au", "Au", "Au", "Au", "Au", "Au", "Au", "Au", "Au", "Au", "Au", "Au", "Au", "Au", "Au", "Au", "Au", "Au", "Au", "Au", "Au", "Au", "Au", "Au", "Au", "Au", "Au", "Au", "Au", "Au", "Au", "Au", "Au", "Au", "Au", "Au", "Au", "Au", "Au", "Au"], "positions_angstrom": [[-7.464, 7.177, 5.5], [-9.951, 11.486, 5.5], [-0.002, 2.869, 5.5], [-2.49, 7.177, 5.5], [-4.977, 2.869, 5.5], [-3.426, 5.679, 5.609], [-5.914, 9.987, 5.609], [-8.401, 5.679, 5.609], [-10.888, 9.987, 5.609], [-0.939, 1.371, 5.609], [-5.697, 7.116, 5.609], [-8.185, 11.424, 5.609], [-10.672, 7.116, 5.609], [-0.723, 7.116, 5.609], [-3.21, 2.808, 5.609], [-5.806, 4.431, 5.609], [-8.293, 8.739, 5.609], [-10.78, 4.431, 5.609], [-0.831, 4.431, 5.609], [-3.319, 8.739, 5.609], [-7.464, 4.306, 6.5], [-9.951, 8.614, 6.5], [-0.002, 8.614, 6.5], [-2.489, 4.306, 6.5], [-4.976, 8.614, 6.5], [-4.976, 5.742, 6.855], [-7.463, 10.05, 6.855], [-9.951, 5.742, 6.855], [-0.002, 5.742, 6.855], [-2.489, 1.434, 6.855], [-4.027, 4.309, 7.846], [-6.514, 8.617, 7.846], [-9.001, 4.309, 7.846], [-11.489, 8.617, 7.846], [-1.54, 8.617, 7.846], [-9.182, 7.281, 7.846], [-11.67, 11.589, 7.846], [-1.72, 2.973, 7.846], [-4.208, 7.281, 7.846], [-6.695, 2.973, 7.846], [-6.692, 5.638, 7.846], [-9.179, 9.946, 7.846], [-11.666, 5.638, 7.846], [-1.717, 5.638, 7.846], [-4.205, 9.946, 7.846], [-7.462, 7.18, 8.686], [-9.949, 11.488, 8.686], [0.0, 2.872, 8.686], [-2.487, 7.18, 8.686], [-4.974, 2.872, 8.686], [-7.467, 4.308, 9.264], [-9.944, 8.618, 9.272], [-0.006, 0.001, 9.266], [-2.488, 4.307, 9.267], [-4.973, 8.617, 9.273], [-5.94, 7.188, 10.122], [-8.411, 11.476, 10.117], [-10.899, 7.184, 10.122], [-0.958, 7.175, 10.114], [-3.429, 2.86, 10.116], [-8.227, 8.52, 10.163], [-10.711, 4.199, 10.087], [-0.771, 4.208, 10.15], [-3.247, 8.508, 10.106], [-5.742, 4.202, 10.105], [-8.235, 5.865, 10.118], [-10.718, 10.151, 10.123], [-0.782, 1.554, 10.116], [-3.253, 5.852, 10.114], [-5.755, 10.153, 10.123], [-4.977, 5.745, 11.075], [-7.458, 10.064, 11.111], [-9.956, 5.733, 11.075], [-0.002, 5.76, 11.091], [-2.492, 1.423, 11.096], [-7.456, 7.185, 11.468], [-9.954, 11.492, 11.438], [-0.002, 2.865, 11.452], [-2.492, 7.184, 11.448], [-4.973, 2.867, 11.439], [-6.518, 5.809, 12.356], [-9.02, 10.13, 12.399], [-11.5, 5.791, 12.316], [-1.55, 5.827, 12.403], [-4.045, 1.487, 12.338], [-4.247, 4.368, 12.318], [-6.741, 8.67, 12.463], [-9.224, 4.373, 12.322], [-11.719, 8.674, 12.388], [-1.771, 8.679, 12.365], [-4.158, 7.053, 12.331], [-6.622, 2.746, 12.364], [-9.118, 7.056, 12.405], [-11.614, 11.367, 12.323], [-1.639, 2.749, 12.428], [-7.464, 4.309, 12.719], [-9.943, 8.625, 12.766], [-0.004, 8.61, 12.758], [-2.494, 4.32, 12.754], [-4.949, 8.605, 12.821], [-7.491, 13.115, 15.213], [-5.432, 11.015, 15.043], [-3.445, 8.811, 14.998], [-13.736, 15.22, 14.933], [-11.669, 13.1, 15.144], [-9.552, 11.04, 15.017], [-7.501, 8.831, 14.898], [-5.419, 15.226, 14.982], [-3.328, 13.112, 15.138], [-13.687, 10.939, 14.963], [-11.538, 17.436, 14.928], [-9.561, 15.199, 14.93], [-7.503, 15.344, 16.974], [-5.4, 13.138, 17.056], [-3.337, 10.938, 16.996], [-13.651, 17.405, 16.953], [-11.644, 15.318, 16.946], [-9.597, 13.149, 17.044], [-7.505, 10.894, 17.008], [-5.453, 8.801, 16.96], [-3.332, 6.683, 16.98], [-13.767, 13.118, 16.966], [-11.642, 10.908, 16.983], [-9.547, 8.793, 16.916], [-7.496, 13.121, 18.989], [-5.424, 10.967, 18.989], [-3.351, 8.813, 18.989], [-13.714, 15.275, 18.989], [-11.642, 13.121, 18.989], [-9.569, 10.967, 18.989], [-7.496, 8.813, 18.989], [-5.424, 15.275, 18.989], [-3.351, 13.121, 18.989], [-13.714, 10.967, 18.989], [-11.642, 17.429, 18.989], [-9.569, 15.275, 18.989], [-7.496, 15.275, 21.039], [-5.424, 13.121, 21.039], [-3.351, 10.967, 21.039], [-13.714, 17.429, 21.039], [-11.642, 15.275, 21.039], [-9.569, 13.121, 21.039], [-7.496, 10.967, 21.039], [-5.424, 8.813, 21.039], [-3.351, 6.659, 21.039], [-13.714, 13.121, 21.039], [-11.642, 10.967, 21.039], [-9.569, 8.813, 21.039]]}, "structure_relaxed_by_DFT": {"cell_angstrom": [[0.0, 8.616, 0.0], [-12.436, 4.308, 0.0], [0.0, 0.0, 26.539]], "elements": ["Ga", "Ga", "Ga", "Ga", "Ga", "O", "O", "O", "O", "O", "O", "O", "O", "O", "O", "O", "O", "O", "O", "O", "Ga", "Ga", "Ga", "Ga", "Ga", "Ga", "Ga", "Ga", "Ga", "Ga", "O", "O", "O", "O", "O", "O", "O", "O", "O", "O", "O", "O", "O", "O", "O", "Ga", "Ga", "Ga", "Ga", "Ga", "Ga", "Ga", "Ga", "Ga", "Ga", "O", "O", "O", "O", "O", "O", "O", "O", "O", "O", "O", "O", "O", "O", "O", "Ga", "Ga", "Ga", "Ga", "Ga", "Ga", "Ga", "Ga", "Ga", "Ga", "O", "O", "O", "O", "O", "O", "O", "O", "O", "O", "O", "O", "O", "O", "O", "Ga", "Ga", "Ga", "Ga", "Ga", "Au", "Au", "Au", "Au", "Au", "Au", "Au", "Au", "Au", "Au", "Au", "Au", "Au", "Au", "Au", "Au", "Au", "Au", "Au", "Au", "Au", "Au", "Au", "Au", "Au", "Au", "Au", "Au", "Au", "Au", "Au", "Au", "Au", "Au", "Au", "Au", "Au", "Au", "Au", "Au", "Au", "Au", "Au", "Au", "Au", "Au", "Au", "Au"], "positions_angstrom": [[-7.464, 7.177, 5.5], [-9.951, 11.486, 5.5], [-0.002, 2.869, 5.5], [-2.49, 7.177, 5.5], [-4.977, 2.869, 5.5], [-3.426, 5.679, 5.609], [-5.914, 9.987, 5.609], [-8.401, 5.679, 5.609], [-10.888, 9.987, 5.609], [-0.939, 1.371, 5.609], [-5.697, 7.116, 5.609], [-8.185, 11.424, 5.609], [-10.672, 7.116, 5.609], [-0.723, 7.116, 5.609], [-3.21, 2.808, 5.609], [-5.806, 4.431, 5.609], [-8.293, 8.739, 5.609], [-10.78, 4.431, 5.609], [-0.831, 4.431, 5.609], [-3.319, 8.739, 5.609], [-7.464, 4.306, 6.5], [-9.951, 8.614, 6.5], [-0.002, 8.614, 6.5], [-2.489, 4.306, 6.5], [-4.976, 8.614, 6.5], [-4.976, 5.742, 6.855], [-7.463, 10.05, 6.855], [-9.951, 5.742, 6.855], [-0.002, 5.742, 6.855], [-2.489, 1.434, 6.855], [-4.027, 4.309, 7.846], [-6.514, 8.617, 7.846], [-9.001, 4.309, 7.846], [-11.489, 8.617, 7.846], [-1.54, 8.617, 7.846], [-9.182, 7.281, 7.846], [-11.67, 11.589, 7.846], [-1.72, 2.973, 7.846], [-4.208, 7.281, 7.846], [-6.695, 2.973, 7.846], [-6.692, 5.638, 7.846], [-9.179, 9.946, 7.846], [-11.666, 5.638, 7.846], [-1.717, 5.638, 7.846], [-4.205, 9.946, 7.846], [-7.462, 7.18, 8.686], [-9.949, 11.488, 8.686], [0.0, 2.872, 8.686], [-2.487, 7.18, 8.686], [-4.974, 2.872, 8.686], [-7.468, 4.31, 9.262], [-9.944, 8.618, 9.268], [-0.005, 0.001, 9.262], [-2.489, 4.306, 9.262], [-4.973, 8.617, 9.27], [-5.942, 7.186, 10.108], [-8.412, 11.474, 10.102], [-10.901, 7.179, 10.1], [-0.959, 7.173, 10.1], [-3.432, 2.857, 10.098], [-8.224, 8.521, 10.145], [-10.708, 4.202, 10.072], [-0.77, 4.21, 10.129], [-3.244, 8.509, 10.088], [-5.741, 4.204, 10.091], [-8.238, 5.867, 10.102], [-10.719, 10.155, 10.102], [-0.786, 1.554, 10.1], [-3.255, 5.853, 10.098], [-5.759, 10.155, 10.106], [-4.978, 5.746, 11.063], [-7.46, 10.064, 11.093], [-9.957, 5.734, 11.063], [-0.001, 5.759, 11.072], [-2.494, 1.423, 11.079], [-7.458, 7.184, 11.453], [-9.956, 11.494, 11.422], [-0.002, 2.863, 11.432], [-2.495, 7.185, 11.433], [-4.974, 2.866, 11.422], [-6.521, 5.807, 12.335], [-9.024, 10.129, 12.375], [-11.505, 5.788, 12.291], [-1.551, 5.827, 12.383], [-4.052, 1.482, 12.305], [-4.244, 4.368, 12.289], [-6.74, 8.67, 12.438], [-9.219, 4.374, 12.294], [-11.712, 8.676, 12.34], [-1.773, 8.678, 12.344], [-4.164, 7.06, 12.297], [-6.623, 2.745, 12.341], [-9.127, 7.064, 12.37], [-11.616, 11.368, 12.295], [-1.645, 2.752, 12.389], [-7.465, 4.306, 12.706], [-9.947, 8.629, 12.775], [-0.007, 8.608, 12.736], [-2.496, 4.32, 12.733], [-4.948, 8.607, 12.824], [-7.494, 13.106, 15.183], [-5.437, 11.015, 14.97], [-3.438, 8.804, 14.944], [-13.742, 15.213, 14.891], [-11.673, 13.097, 15.109], [-9.551, 11.045, 14.944], [-7.508, 8.831, 14.804], [-5.426, 15.226, 14.91], [-3.331, 13.1, 15.1], [-13.702, 10.947, 14.896], [-11.547, 17.433, 14.877], [-9.564, 15.187, 14.874], [-7.506, 15.347, 16.874], [-5.403, 13.136, 16.966], [-3.348, 10.928, 16.908], [-13.65, 17.406, 16.862], [-11.642, 15.319, 16.863], [-9.599, 13.14, 16.962], [-7.505, 10.878, 16.906], [-5.463, 8.793, 16.852], [-3.342, 6.677, 16.89], [-13.772, 13.106, 16.884], [-11.638, 10.901, 16.889], [-9.538, 8.789, 16.809], [-7.497, 13.117, 18.839], [-5.424, 10.963, 18.839], [-3.352, 8.809, 18.839], [-13.715, 15.271, 18.839], [-11.642, 13.117, 18.839], [-9.57, 10.963, 18.839], [-7.497, 8.809, 18.839], [-5.424, 15.271, 18.839], [-3.352, 13.117, 18.839], [-13.715, 10.963, 18.839], [-11.642, 17.425, 18.839], [-9.57, 15.271, 18.839], [-7.497, 15.271, 20.889], [-5.424, 13.117, 20.889], [-3.352, 10.963, 20.889], [-13.715, 17.425, 20.889], [-11.642, 15.271, 20.889], [-9.57, 13.117, 20.889], [-7.497, 10.963, 20.889], [-5.424, 8.809, 20.889], [-3.352, 6.655, 20.889], [-13.715, 13.117, 20.889], [-11.642, 10.963, 20.889], [-9.57, 8.809, 20.889]]}, "notes_on_the_results": {"warnings": ["The ceramic's top, from which the height is taken, is at its highest Ga, and 0.39 Å above the bare face's. Of the atoms in its outer 1 Å, 5 of 10 Ga have risen by 0.27 to 0.39 Å. The rest have kept their heights within 0.1 Å."]}, "run_times": ["search of a film's placings with PET-MAD (148 atoms): 40 s on 16 vCPUs (AMD EPYC).", "r²SCAN+rVV10 relaxation of a slab, 5 runs (48 to 148 atoms): 51 to 423 s each on 16 vCPUs (AMD EPYC, Intel Xeon).", "r²SCAN+rVV10 levels of a slab (148 atoms): 102 s on 16 vCPUs (AMD EPYC)."]}